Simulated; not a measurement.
{"formula": "NaNpCl6", "space_group": "C2/m", "property": "magnetic ground state among collinear orders", "method": {"name": "r²SCAN+rVV10", "program": "dft", "known_error": "On compounds of Ce, Yb and the actinides in our tests, it told rightly whether a magnet has a net moment or is an antiferromagnet in 29 of 41, and gave moments to 30 of 43 that have no magnetic order."}, "notes": ["The moments are spins alone, and a site's is that within a sphere whose radius is about 0.4 of its atom's shortest bond.", "A label such as Cl1 counts that element's sites, in the structure's order.", "The values with spin–orbit coupling rest on a further run, with no atom moved and the spins started along c. All the others leave it out. A small change in an actinide's spin doesn't show that the coupling matters little.", "A partly filled 5f shell has several states in r²SCAN, and a calculation can end in one that is up to 0.1 eV per atom above the lowest, with another gap and another ranking of the magnetic orders.", "The moments on neptunium are the spins alone, without the orbital moment, which opposes the spin and is usually as large or larger. The real moments on neptunium, and their order, may be quite different, or they may vanish.", "r²SCAN puts the filled 5f levels of neptunium too high and the empty ones too low, so the real gap may be much wider than r²SCAN's, as it was by 1.5 to 2 eV in our tests of three dioxides.", "With spin–orbit coupling a gap in r²SCAN+rVV10 is usually too narrow, so it needn't be nearer the real one than the gap without."], "caution": "Some of these results are doubtful; see the notes after them.", "values": {"magnetic_order": "ferromagnetic", "kind_of_order_is_decided_in_this_method": false, "net_moment_μB_per_formula_unit": 2.0, "magnetisation_T": 0.1, "site_moments_μB": {"Np": 2.15, "Cl1": -0.05, "Cl2": -0.06}, "with_spin_orbit": {"sizes_of_spin_moments_μB": {"Np": 1.98}, "net_spin_moment_μB_per_formula_unit": 1.89}, "without_it_on_the_same_k_points": {"sizes_of_spin_moments_μB": {"Np": 2.15}, "net_spin_moment_μB_per_formula_unit": 2.0}, "list_of_orders": [{"order": "spins opposed in half of the Np–Np pairs at 6.36 Å and all at 6.49 Å", "energy_meV_per_magnetic_atom": -23}, {"order": "parallel spins", "energy_meV_per_magnetic_atom": 0}, {"order": "spins opposed in all of the Np–Np pairs at 6.36 Å and none at 6.49 Å", "energy_meV_per_magnetic_atom": 11.8}, {"order": "spins opposed in half of the Np–Np pairs at 6.36 Å and none at 6.49 Å", "energy_meV_per_magnetic_atom": 11.8}]}, "structure": {"cell": {"a": 6.65, "b": 10.794, "c": 6.542, "beta": 106.35}, "sites": [["Na", "2a", 0, 0, 0], ["Np", "2d", 0, 0.5, 0.5], ["Cl", "4i", 0.2465, 0, 0.7213], ["Cl", "8j", 0.2141, 0.3372, 0.743]], "relaxed_in": "r²SCAN+rVV10", "starting_structure": "a calculated one from the Alexandria database"}, "ground_state": {"method": "r²SCAN+rVV10", "program": "dft", "energy_above_hull_meV_per_atom": 23}, "notes_on_the_results": {"notes": ["By their coarse meshes of k-points, the list's energies can be several meV off.", "The magnetic order is undecided, since the states that were compared may fill their orbitals differently. The values are for the one that ends lowest.", "This is the lowest state found from 11 collinear starts. The list's distances and energies, per Np, are from rougher runs with fewer k-points, on the structure relaxed from parallel spins. With the full k-points, and relaxed only where that promised a gain, the best other state lies 5.8 meV per Np higher. The list leaves out further states, from +12.2 up.", "The rougher runs and the final ones disagree by far more than their k-points explain, so they probably reached different fillings of the orbitals. So the differences from parallel spins in the list aren't couplings of the spins, and the order is in doubt."]}}